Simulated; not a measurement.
{"series": "CHCHCHCC* → CHCHCH* + C2* on CoSi₂(111)", "what_changes": "the layer that covers the face", "about": "These values are gathered from the members' own records, and the series may have further members that aren't given here. A pair of members is compared in the methods that have both. The methods disagree on it if two put it in opposite orders, each by more than any stated margin, and it's otherwise too close to tell if one is within that margin. Signs are counted likewise. A percentage is null where the mean size is within the margin. Agreement between methods doesn't show that they're right.", "quantities": [{"quantity": "the top above the reactants, in eV", "methods_and_checks": ["Plane-wave PAW DFT. rev-vdW-DF2 made the structures and vibrations, from starts that learned potentials proposed, and r²SCAN+rVV10, optB88-vdW and RPBE are single points on those structures. optB88-vdW is close kin to rev-vdW-DF2, so their agreement shows little. RPBE has no dispersion, so it binds large fragments too weakly, to the slab and to each other. A star marks what is adsorbed. Energies are electronic, with no zero-point energy unless they say so. PET-MAD ran with D3 dispersion. A covered cell keeps its whole layer, and no barrier to getting through that is counted. Against 15 barriers of small molecules on Ru, Rh, Ir and NiAl, derived from measurements (three are those of functionals that match molecular beams, one of them RPBE), the mean absolute error was 0.41 eV (46% of the mean size) in rev-vdW-DF2, 0.50 (55%) in r²SCAN+rVV10, 0.35 (39%) in optB88-vdW and 0.16 (18%) in RPBE. On average rev-vdW-DF2 put the 7 from the gas 0.56 eV (77%) too low, the 5 splittings on the surface 0.29 eV (31%) too low and the 3 recombinations 0.28 eV (22%) too high. In rev-vdW-DF2, 29 differences between them of over 0.2 eV (0.87 on average) were 58% off, and 86% had the right sign. So rev-vdW-DF2 missed our pass mark (0.2 eV and 25%, with differences under 50% off and 85% right in sign). RPBE met it. Trends between faces are barely tested. No measured case had a halogen, a precursor or a large ligand, or was on Mo or a silicide. That check is of clean faces. Among spectators only two values were checked, water's binding among O on Ru and CO's barrier to burning among O on Rh (with 0.44 of a layer, against the measured 0.5), and the mean absolute error was 0.18 eV (20% of the mean size) in rev-vdW-DF2, 0.33 (37%) in r²SCAN+rVV10, 0.18 (21%) in optB88-vdW and 0.27 (30%) in RPBE. These are too few for a pass."], "members": [{"member": "none", "rev-vdW-DF2": 1.18, "r²SCAN+rVV10": 1.24, "optB88-vdW": 1.16, "RPBE": 1.24}, {"member": "Si*, 18 in the cell, or 16.1 a nm²", "note": "Its own record lists doubts.", "rev-vdW-DF2": 1.61, "r²SCAN+rVV10": 1.78, "optB88-vdW": 1.58, "RPBE": 1.64}], "agreement": {"margin": 0.05, "all methods but RPBE": {"on_each_member's_sign": {"agree": 2, "disagree": 0}, "on_each_pair's_order": {"agree": 1, "disagree": 0}}, "all methods": {"on_each_member's_sign": {"agree": 2, "disagree": 0}, "on_each_pair's_order": {"agree": 1, "disagree": 0}}, "r²SCAN+rVV10 against rev-vdW-DF2": {"on_each_member's_sign": {"agree": 2, "disagree": 0}, "on_each_pair's_order": {"agree": 1, "disagree": 0}, "mean_difference": 0.115, "mean_absolute_difference_as_percent_of_the_mean_size": 8.2, "mean_absolute_difference_in_changes_between_members_as_percent_of_their_mean_size": 25.6}, "optB88-vdW against rev-vdW-DF2": {"on_each_member's_sign": {"agree": 2, "disagree": 0}, "on_each_pair's_order": {"agree": 1, "disagree": 0}, "mean_difference": -0.025, "mean_absolute_difference_as_percent_of_the_mean_size": 1.8, "mean_absolute_difference_in_changes_between_members_as_percent_of_their_mean_size": 2.3}, "RPBE against rev-vdW-DF2": {"on_each_member's_sign": {"agree": 2, "disagree": 0}, "on_each_pair's_order": {"agree": 1, "disagree": 0}, "mean_difference": 0.045, "mean_absolute_difference_as_percent_of_the_mean_size": 3.2, "mean_absolute_difference_in_changes_between_members_as_percent_of_their_mean_size": 7.0}}}]}